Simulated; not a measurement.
{"formula": "CrNi14Ge", "space_group": "P4/mmm", "property": "Bader charges", "method": {"name": "r²SCAN, with Bader's analysis of the density", "program": "our DFT code", "known_error": "In our tests on over 100 crystals, our DFT code's and VASP's mean charges of an element differed by 0.01 e in the median, and by about 0.3 e at most, in perchlorates, where our DFT code's match a calculation with all the electrons."}, "notes": ["Sites are numbered by element in the order of the structure's list, and are given only where an element's atoms differ by 0.05 e or more.", "A Bader charge is not an oxidation state: in a salt it's usually smaller, and in an alloy it also counts how the atoms share the space.", "Our own script averages the atoms' charges, and gives any maximum of the density on a bond between two like atoms of a non-metal or metalloid to those atoms.", "Electrons between the atoms, as in an electride, count as an atom's unless the density has a maximum there.", "The remaining notes are on the crystal's structure and ground state.", "r²SCAN puts the magnetic metals Cr, Fe and Co too low in energy beside many of their compounds, so one that has been made can seem unstable, most of all where that element is among its competing phases.", "r²SCAN can give a metal moments that are too large, or that the real one lacks, and can choose the wrong order."], "values": {"mean_charges_e": {"Cr": 0.83, "Ni": -0.07, "Ge": 0.17}, "charges_of_unlike_sites_e": {"Ni1": 0.05, "Ni2": -0.02, "Ni3": 0.0, "Ni4": -0.17, "Ni5": -0.09}, "mean_basin_volumes_Å3": {"Cr": 9.7, "Ni": 10.8, "Ge": 12.4}}, "structure": {"cell": {"a": 4.964, "c": 7.023}, "sites": [["Cr", "1a", 0, 0, 0], ["Ni", "1b", 0, 0, 0.5], ["Ni", "1d", 0.5, 0.5, 0.5], ["Ni", "2e", 0, 0.5, 0.5], ["Ni", "2f", 0, 0.5, 0], ["Ni", "8r", 0.2498, 0.2498, 0.2547], ["Ge", "1c", 0.5, 0.5, 0]], "relaxed_in": "r²SCAN", "starting_structure": "a calculated one from the Alexandria database"}, "ground_state": {"method": "r²SCAN", "program": "our DFT code", "energy_above_hull_meV_per_atom": 31, "magnetic_order": "ferrimagnetic"}, "run_times": {"this_property": ["Our DFT code, r²SCAN single point with Bader charges (16 atoms, 1,210 k-points, spin-polarised): 3.0 min on 16 vCPUs (Intel Xeon)."]}}